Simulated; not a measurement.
{"formula": "CdZnTeSe", "space_group": "I2_12_12_1", "property": "Seebeck coefficient against doping and temperature", "of": {"carriers": "holes"}, "method": {"name": "Boltzmann equation at a constant relaxation time, on r²SCAN's bands with spin–orbit coupling and without rVV10", "program": "The DFT code and BoltzTraP2 26.3.1", "known_error": "In our tests on 18 doped crystals with gaps under 1 eV in r²SCAN, it missed 76 measured coefficients by 24 μV/K in the median, and nine in ten by under 100."}, "notes": ["BoltzTraP2 interpolated the bands from 150 k-points that symmetry leaves distinct, and misses further points near the edges by about 1 meV.", "Each mass is that of one parabolic band with as many holes and the same conductivity or Seebeck coefficient.", "The values without an axis are for grains of all orientations side by side.", "While one sign of carrier conducts, the coefficient depends on how the relaxation time changes with energy, and not on its length. The second set of values has scattering in proportion to the density of states, which in doped crystals missed measurements by more, nearly always falling short, and sometimes had the wrong sign.", "Doping only moves the Fermi level in the static crystal's bands, which is crude at 10²¹ per cm³. Phonon drag and polarons are left out, and whether the crystal can be so doped or so heated isn't calculated.", "The remaining notes are on the crystal's structure and ground state.", "Without spin–orbit coupling, a narrow gap in r²SCAN+rVV10 of a compound of Sb, Te, Hg or Tl can be too wide as well as too narrow.", "With spin–orbit coupling a gap in r²SCAN+rVV10 is usually too narrow, so it needn't be nearer the real one than the gap without."], "caution": "Some of these results are doubtful; see the notes after them.", "values": {"net_doping_per_cm3": [1e+18, 1e+19, 1e+20, 1e+21], "seebeck_coefficient_microvolt_per_K": {"300 K": [429, 249, 116, 38], "600 K": [567, 372, 196, 76], "900 K": [628, 442, 255, 110]}, "seebeck_coefficient_with_scattering_by_density_of_states_microvolt_per_K": {"300 K": [306, 135, 60, 10], "600 K": [452, 262, 114, 23], "900 K": [366, 336, 163, 40]}, "seebeck_coefficient_by_axis_microvolt_per_K": {"a": {"300 K": [423, 246, 116, 39], "600 K": [566, 371, 196, 79], "900 K": [631, 444, 257, 115]}, "b": {"300 K": [413, 236, 114, 39], "600 K": [561, 367, 195, 80], "900 K": [629, 443, 257, 116]}, "c": {"300 K": [459, 272, 119, 34], "600 K": [575, 378, 196, 68], "900 K": [625, 440, 249, 97]}}, "conductivity_over_relaxation_time_1e18_per_ohm_m_s": {"300 K": [0.051, 0.48, 4.2, 33], "600 K": [0.042, 0.42, 3.9, 32], "900 K": [0.038, 0.38, 3.7, 31]}, "conductivity_over_relaxation_time_by_axis_1e18_per_ohm_m_s": {"a": {"300 K": [0.054, 0.5, 4.2, 34], "600 K": [0.043, 0.43, 4.0, 34], "900 K": [0.04, 0.39, 3.8, 33]}, "b": {"300 K": [0.059, 0.53, 4.3, 35], "600 K": [0.045, 0.44, 4.1, 34], "900 K": [0.04, 0.4, 3.8, 33]}, "c": {"300 K": [0.04, 0.4, 3.9, 30], "600 K": [0.038, 0.38, 3.7, 29], "900 K": [0.035, 0.35, 3.4, 27]}}, "undoped_seebeck_coefficient_microvolt_per_K": {"600 K": -589, "900 K": -391}, "undoped_seebeck_coefficient_with_scattering_by_density_of_states_microvolt_per_K": {"600 K": -843, "900 K": -563}, "undoped_seebeck_coefficient_by_axis_microvolt_per_K": {"a": {"600 K": -573, "900 K": -378}, "b": {"600 K": -569, "900 K": -378}, "c": {"600 K": -623, "900 K": -415}}, "undoped_conductivity_over_relaxation_time_1e18_per_ohm_m_s": {"600 K": 0.00018, "900 K": 0.0087}, "undoped_conductivity_over_relaxation_time_by_axis_1e18_per_ohm_m_s": {"a": {"600 K": 0.00017, "900 K": 0.0086}, "b": {"600 K": 0.00018, "900 K": 0.0087}, "c": {"600 K": 0.00018, "900 K": 0.0088}}, "undoped_carriers_of_each_sign_per_cm3": {"600 K": 670000000000000.0, "900 K": 3.7e+16}, "fermi_level_below_the_valence_band_top_eV": {"300 K": [-0.05, 0.01, 0.11, 0.35], "600 K": [-0.19, -0.07, 0.08, 0.33], "900 K": [-0.35, -0.17, 0.02, 0.31]}, "conductivity_mass_in_electron_masses": {"300 K": [0.55, 0.59, 0.68, 0.85], "600 K": [0.67, 0.68, 0.71, 0.87], "900 K": [0.74, 0.74, 0.77, 0.91]}, "seebeck_mass_in_electron_masses": {"300 K": [0.6, 0.68, 0.93, 1.3], "600 K": [0.88, 0.9, 0.99, 1.3], "900 K": [1.0, 1.0, 1.1, 1.4]}, "highest_power_factor_over_relaxation_time_1e10_W_per_m_K2_s": {"300 K": 5.7, "600 K": 19, "900 K": 38}, "doping_at_that_power_factor_per_cm3": {"300 K": 1e+20, "600 K": 1e+21, "900 K": 1e+21}, "seebeck_coefficient_at_that_power_factor_microvolt_per_K": {"300 K": 103, "600 K": 76, "900 K": 110}, "with_a_coefficient_of_at_least_100_microvolt_per_K": {"highest_power_factor_over_relaxation_time_1e10_W_per_m_K2_s": {"600 K": 18}, "doping_at_that_power_factor_per_cm3": {"600 K": 5e+20}, "seebeck_coefficient_at_that_power_factor_microvolt_per_K": {"600 K": 100}}, "gap_of_these_bands_eV": 0.99}, "structure": {"cell": {"a": 6.113, "b": 6.133, "c": 11.994}, "sites": [["Cd", "4c", 0, 0.25, 0.1165], ["Zn", "4c", 0, 0.25, 0.6147], ["Te", "4a", 0.2758, 0, 0.25], ["Se", "4b", 0.25, 0.527, 0]], "relaxed_in": "r²SCAN+rVV10", "starting_structure": "a calculated one from the Open Quantum Materials Database"}, "ground_state": {"method": "r²SCAN+rVV10", "program": "dft", "energy_above_hull_meV_per_atom": 44, "magnetic_order": "none"}, "notes_on_the_results": {"notes": ["The undoped crystal's own electrons and holes change the coefficient by 10 μV/K or more up to 10¹⁸ per cm³ at 900 K, and the second set's often at heavier doping and lower temperature too. Those values hang on the gap, and on giving electrons and holes the same relaxation time. r²SCAN usually makes a gap too narrow. HSE06 gives these bands a gap of 1.41 eV.", "The bands have a gap of 0.99 eV, against a gap of 1.20 eV without spin–orbit coupling.", "Within 0.3 eV of their top, the valence bands have maxima at Γ (one valley) and at Γ (one valley, 0.07 eV lower).", "The undoped values hang on the gap, and the coefficient above all on the assumption that electrons and holes have the same relaxation time. At 600 and 900 K they hold only for a perfect crystal, since a real one's defects can outnumber so few carriers. At 600 K the coefficient can be tens of μV/K off, since the sums count no state over 18 kT from the Fermi level. At 300 K the gap is too wide for the sums to give them.", "The highest power factor is sought among the dopings of 10¹⁷ to 10²¹ per cm³ that give the coefficient the carriers' own sign, and leave the Fermi level within 0.5 eV of the gap. At 600 and 900 K it is still rising at one of those limits. At 600 K its coefficient is under 100 μV/K in size, so the carriers' own conduction of heat would leave a poor thermoelectric."]}, "run_times": {"this_property": ["r²SCAN single point, 2 runs (8 atoms): 9 s (48 k-points) and 22 s (200 k-points) on 4 vCPUs (AMD EPYC).", "r²SCAN single point with band energies, 2 runs (8 atoms, 48 k-points): 11 s (bands at 4 k-points) and 27 s (bands at 76 k-points) on 4 vCPUs (AMD EPYC).", "r²SCAN+SOC single point with band energies, 4 runs (8 atoms, 48 k-points): from 16 s (bands at 25 k-points) to 39 s (bands at 78 k-points) on 16 vCPUs (Intel Xeon), summing to 1.7 min.", "BoltzTraP2, band interpolation and Boltzmann transport (8 atoms, 8 bands, 150 irreducible k-points): 12 s on 4 vCPUs (AMD EPYC).", "BoltzTraP2, band interpolation and search for valleys (8 atoms, 8 bands, 150 irreducible k-points): 9 s on 4 vCPUs (AMD EPYC).", "Together these used 34 vCPU-minutes."]}}